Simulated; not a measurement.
{"formula": "Ca2Rh5B2Bi", "space_group": "P4/mbm", "property": "plasma frequency and Fermi velocity", "method": {"name": "r²SCAN", "program": "The DFT code and BoltzTraP2 26.3.1", "known_error": "In our tests on 28 metals, its plasma frequencies missed the measured ones by 13% in the median and were mostly too high, most of all in the magnets Fe and FeSn, at 1.7 and 2.6 times the measured."}, "notes": ["BoltzTraP2 interpolated the bands from 200 irreducible k-points. The sums over the Fermi surface are at 300 K, without spin–orbit coupling. The plasma frequency is Drude's, unscreened. All electrons are taken to have one mean free path λ, which isn't calculated. Correlations that make electrons heavier are left out."], "values": {"plasma_frequency_eV": 2.79, "rms_fermi_velocity_1e5_m_per_s": 3.32, "resistivity_times_mean_free_path_1e-16_ohm_m2": 24.1, "lowest_plasma_frequency_eV": 2.61, "highest_plasma_frequency_eV": 3.14, "resistivity_times_mean_free_path_along_best_axis_1e-16_ohm_m2": 17.8, "resistivity_times_mean_free_path_along_worst_axis_1e-16_ohm_m2": 29.1}, "structure": {"cell": {"a": 9.767, "c": 3.171}, "sites": [["Ca", "4g", 0.1763, 0.6763, 0], ["Rh", "2c", 0, 0.5, 0.5], ["Rh", "8j", 0.0707, 0.2319, 0.5], ["B", "4g", 0.3803, 0.8803, 0], ["Bi", "2a", 0, 0, 0]], "relaxed_in": "r²SCAN", "starting_structure": "a calculated one from the Alexandria database"}, "ground_state": {"method": "r²SCAN", "program": "dft", "energy_above_hull_meV_per_atom": 51, "magnetic_order": "none"}, "notes_on_the_results": {"notes": ["The plasma frequency is 2.61 eV in the ab plane and 3.14 along c, with a root mean square of 2.79. On their own k-mesh, these sums have 0.41 states per eV and atom at the Fermi level.", "The resistivity times λ is 29.1 × 10⁻¹⁶ Ω m² in the ab plane and 17.8 along c, with a harmonic mean of 24.1."]}, "run_times": {"this_property": ["r²SCAN single point with band energies, 5 runs (20 atoms, 144 k-points): from 12 s (bands at 42 k-points) to 33 s (bands at 200 k-points) on 16 vCPUs, summing to 2.1 min.", "BoltzTraP2, band interpolation and Boltzmann transport, 3 runs (20 atoms, 13 bands): from 4 s (42 irreducible k-points) to 9 s (200 irreducible k-points) on 4 vCPUs (Intel Xeon), summing to 17 s.", "Together these used 34 vCPU-minutes."]}}